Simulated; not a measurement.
{"formula": "NdOsO4", "space_group": "Pna2_1", "property": "effective masses", "method": {"name": "r²SCAN without spin–orbit coupling or phonons, as the bare bands' conductivity masses, averaged over each edge's carriers at 300 K", "program": "Our DFT code and BoltzTraP2 26.3.1", "known_error": "We have no test on magnets or on bands as narrow as its holes', whose masses depend strongly on the functional, and whose real carriers often hop as small polarons."}, "notes": ["A carrier's mass is the harmonic mean over directions.", "The distance to the next band is the least at one k-point, among the states within 0.1 eV of the edge.", "A density-of-states mass is that of one band with both spins which would hold as many carriers.", "Spin–orbit coupling on its heavy atoms can change the masses markedly.", "Real 4f levels, which are left out, can lie within the gap, and then take the place of a band edge.", "The moments are held in their order, which a real crystal may have lost at 300 K. Another order, even of nearly the same energy, can halve or double a heavy mass.", "Coordinates of k are in the reciprocal axes of the conventional cell.", "The remaining notes are on the crystal's structure and ground state.", "Nd is calculated as trivalent, with its 4f electrons held in the core, so their moment and levels are left out. Its PAW file is pslibrary's, regenerated with an added f projector that was set by agreement with VASP.", "With spin–orbit coupling a gap in r²SCAN is usually too narrow, so it needn't be nearer the real one than the gap without.", "The ground state's values with spin–orbit coupling are our DFT code's without it, plus the changes that VASP finds in r²SCAN, since our DFT code can't add it with our PAW files that hold 4f electrons in the core.", "The magnetic orders were compared without spin–orbit coupling, which is strong on Os, and can change which is lowest.", "r²SCAN can choose the wrong magnetic order, or give one to a crystal that really has none."], "caution": "Some of these results are doubtful; see the notes after them.", "values": {"electron_mass_mₑ": 1.9, "electron_masses_by_direction_mₑ": {"along b": 0.74, "along a": 10, "along c": 11}, "electron_density_of_states_mass_mₑ": 2.4, "effective_density_of_conduction_states_at_300_K_per_cm3": 9.6e+19, "conduction_bottom_at": "Γ", "distance_to_the_next_conduction_band_of_its_spin_eV": 0.0, "distance_to_the_conduction_bottom_of_the_other_spin_eV": 0.07, "hole_mass_mₑ": 4.8, "hole_masses_by_direction_mₑ": {"along c": 3.1, "along b": 4.2, "along a": 14}, "hole_density_of_states_mass_mₑ": 5.9, "effective_density_of_valence_states_at_300_K_per_cm3": 3.6e+20, "valence_top_at": "near k = (0.07, 0.3, 0.48)", "distance_to_the_next_valence_band_of_its_spin_eV": 0.0, "distance_to_the_valence_top_of_the_other_spin_eV": 0.09}, "structure": {"cell": {"a": 14.919, "b": 7.559, "c": 5.493}, "sites": [["Nd", "4a", 0.0619, 0.123, 0], ["Nd", "4a", 0.0992, 0.6197, 0.0608], ["Os", "4a", 0.1655, 0.3732, 0.5656], ["Os", "4a", 0.1686, 0.8736, 0.5718], ["O", "4a", 0.0517, 0.3993, 0.7516], ["O", "4a", 0.0597, 0.8445, 0.7687], ["O", "4a", 0.0841, 0.8968, 0.2949], ["O", "4a", 0.1041, 0.3417, 0.2701], ["O", "4a", 0.1612, 0.1237, 0.6497], ["O", "4a", 0.1681, 0.6241, 0.479], ["O", "4a", 0.2219, 0.8268, 0.8931], ["O", "4a", 0.2266, 0.4215, 0.8762]], "relaxed_in": "r²SCAN", "starting_structure": "a measured one from the Crystallography Open Database"}, "ground_state": {"method": "r²SCAN", "program": "our DFT code", "energy_above_hull_meV_per_atom": 0, "magnetic_order_without_4f_moments": "ferrimagnetic"}, "notes_on_the_results": {"notes": ["The gap of these bands, 1.02 eV, is well under HSE06's, 2.10, so their edges may be other states than the real ones, or have other shapes.", "The remaining notes are on the crystal's structure and ground state.", "The ground state's band edges weren't searched for again with spin–orbit coupling, so its gap with that may be too wide.", "Without a U, the gap in r²SCAN of a compound with moments on an open d shell can be several times too narrow."]}, "run_times": {"this_property": ["Our DFT code, r²SCAN single point with band energies, 9 runs (48 atoms, 64 k-points, spin-polarised): from 51 s (bands at 24 k-points) to 5.5 min (bands at 248 k-points) on 16 vCPUs (AMD EPYC), summing to 32 min.", "BoltzTraP2, band interpolation and Boltzmann transport (48 atoms, 43 bands, 498 irreducible k-points): 14 s on 4 vCPUs (Intel Xeon).", "Together these used 8.5 vCPU-hours."]}}